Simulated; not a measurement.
{"formula": "Hf3GeO8", "space_group": "I-42m", "property": "Pockels effect", "method": {"name": "r²SCAN perturbation theory for χ⁽²⁾, the Raman tensors, the Born charges and the vibrations at Γ, in a clamped cell at 0 K and at low optical frequency", "program": "The DFT code, with our own scripts for combining those by Veithen, Gonze and Ghosez's formula", "known_error": "In our tests on ten bulk crystals with gaps over 1.5 eV in r²SCAN, a main entry was typically 16% from the measured one and 0.6 to 1.3 times it, but three or four times off against films of AlN and GaN, and other entries were rougher."}, "notes": ["r is in Voigt's notation, with x, y and z along a, b and c. Symmetry gives the entries that aren't listed, and all change sign in the inverted crystal.", "Each largest value is over all polarisations of the light and directions of the field. The field's sense, which isn't given, is the one that makes r positive, and its parts' signs follow that.", "A field E changes the refractive index n by −n³rE/2.", "The values leave out spin–orbit coupling.", "The remaining notes are on the crystal's structure and ground state.", "The gap in r²SCAN is typically 20 to 30% too narrow, by our tests."], "structure": {"cell": {"a": 4.984, "c": 10.442}, "sites": [["Hf", "2a", 0, 0, 0], ["Hf", "4d", 0, 0.5, 0.25], ["Ge", "2b", 0, 0, 0.5], ["O", "8i", 0.1966, 0.1966, 0.1599], ["O", "8i", 0.2148, 0.2148, 0.4113]], "relaxed_in": "r²SCAN", "starting_structure": "a calculated one from the Materials Project"}, "values": {"largest_r_pm_per_V": 1.61, "largest_n3r_pm_per_V": 15.3, "largest_n3r_over_the_permittivity_along_the_field_pm_per_V": 0.74, "of_the_largest_r": {"light_polarised": "at θ = 49° from z and φ = 45° from x", "field": "at θ = 67° from z and φ = 45° from x", "electrons_part_pm_per_V": 0.57, "ions_part_pm_per_V": 1.04, "clamped_permittivity_along_the_field": 24.2, "vibrations_that_give_most": [{"frequency_cm-1": 568, "part_pm_per_V": 0.79, "kinetic_energy": "92% on O"}, {"frequency_cm-1": 201, "part_pm_per_V": -0.38, "kinetic_energy": "70% on Hf and 30% on O"}, {"frequency_cm-1": 110, "part_pm_per_V": 0.26, "kinetic_energy": "72% on Hf and 23% on O"}]}, "of_the_largest_n3r_over_the_permittivity": {"light_polarised": "at θ = 65° from z and φ = 45° from x", "field": "at θ = 26° from z and φ = 45° from x", "refractive_index": 2.137, "r_pm_per_V": 1.3, "electrons_part_pm_per_V": 0.52, "ions_part_pm_per_V": 0.78, "clamped_permittivity_along_the_field": 17.1, "vibrations_that_give_most": [{"frequency_cm-1": 482, "part_pm_per_V": 0.53, "kinetic_energy": "86% on O and 13% on Ge"}, {"frequency_cm-1": 568, "part_pm_per_V": 0.3, "kinetic_energy": "92% on O"}]}, "r_pm_per_V": {"r41": -1.5, "r63": -1.08}, "electrons_parts_pm_per_V": {"r41": -0.51, "r63": -0.47}, "ions_parts_pm_per_V": {"r41": -0.99, "r63": -0.6}, "refractive_indices_for_light_polarised": {"across c": 2.152, "along c": 2.074}}, "ground_state": {"method": "r²SCAN", "program": "dft", "energy_above_hull_meV_per_atom": 12, "magnetic_order": "none"}, "notes_on_the_results": {"notes": ["The electrons' response keeps r²SCAN's own gap, which is about 5.2 eV on its k-mesh, though a mesh can miss the band edges. The cell is clamped, as above its acoustic resonances, so the part that a piezoelectric strain adds is left out.", "The product n³r is largest for about the same light and field as r."]}, "run_times": {"this_property": ["r²SCAN DFPT Raman tensors and χ⁽²⁾ with their ground state (12 atoms, 4×4×4 k-mesh, 4×4×4 k-mesh for the density and further k-points of its own for the field's response): 21 s on 16 vCPUs (AMD EPYC).", "r²SCAN DFPT Γ-point phonons, permittivity and Born charges with their ground state (12 atoms, 75 k-points, 75-point k-mesh for the density and further k-points of its own for the field's response): 65 s on 4 vCPUs (Intel Xeon 6975P-C).", "Together these used 9.9 vCPU-minutes."]}}